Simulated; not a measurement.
{"formula": "Sr3La3YTe8", "space_group": "R-3m", "property": "band gap", "method": {"name": "HSE06, without phonons or spin–orbit coupling, but for the values that name the coupling", "program": "dft", "known_error": "In our tests HSE06 closed several narrow gaps, of up to 0.3 eV, and an optical one of 0.75 eV. A zero can also be false where the real crystal has a lower symmetry."}, "notes": ["The calculation keeps the crystal's symmetry, so it could miss a gap that needs orbitals or charges to order, or atoms to pair."], "structure": {"cell": {"a": 9.127, "c": 22.924}, "sites": [["Sr", "9d", 0.5, 0, 0.5], ["La", "9e", 0.5, 0, 0], ["Y", "3a", 0, 0, 0], ["Te", "6c", 0, 0, 0.2511], ["Te", "18h", 0.1622, 0.8378, 0.079]], "relaxed_in": "r²SCAN+rVV10", "starting_structure": "a calculated one from the Alexandria database"}, "values": {"band_gap_eV": 0.0, "band_gap_with_spin_orbit_eV": 0.0}, "ground_state": {"method": "r²SCAN+rVV10", "program": "dft", "energy_above_hull_meV_per_atom": 35, "band_gap_eV": 0.0, "band_gap_with_spin_orbit_eV": 0.0, "magnetic_order": "none"}, "notes_on_the_results": {"notes": ["When HSE06 is made self-consistent with spin–orbit coupling, there is still no gap.", "The remaining notes are on the crystal's structure and ground state.", "The ground state's Fermi level lies about 0.7 eV above a gap of about 1.4 eV, with 2 electrons between them for every 15 atoms."]}, "run_times": {"this_property": ["HSE06 single point with band energies (15 atoms, 3×3×3 k-mesh, bands at 7 k-points): 1.8 min on 16 vCPUs (Intel Xeon).", "r²SCAN+SOC single point with band energies (15 atoms, 4×4×4 k-mesh, with a search for the band edges over many further k-points): 41 s on 16 vCPUs (AMD EPYC).", "HSE06+SOC single point with band energies (15 atoms, 3×3×3 k-mesh, bands at 3 k-points): 20 min on 8 vCPUs (Intel Xeon).", "r²SCAN single point (15 atoms, 16 k-points): 10 s on 4 vCPUs (Intel Xeon).", "r²SCAN single point (15 atoms, 6×6×6 k-mesh): 8 s on 16 vCPUs (AMD EPYC).", "r²SCAN single point with band energies (15 atoms, 108 k-points, bands at 60 k-points): 34 s on 16 vCPUs (Intel Xeon).", "Together these used 3.5 vCPU-hours."]}}